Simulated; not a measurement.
{"formula": "CuScS2", "space_group": "P3m1", "property": "point defect", "of": {"defect": "V on Sc's site"}, "method": {"name": "HSE06 supercell at one k-point, with the atoms held where r²SCAN left them after a search in PBEsol, and corrected for its size", "program": "VASP 6.6.1, with our DFT code for the band gap and the permittivities, and pydefect 0.10.1 for the correction", "known_error": "Twelve levels of V to Ni in five semiconductors, none an oxide or halide, lay 0.2 eV too near the valence band on average and up to 0.75."}, "notes": ["Charges from +2 to −4 were calculated, in a supercell of 48 atoms whose images lie 9.6 Å apart. There, at one mean-value k-point, away from Γ, VASP relaxed 37 defect structures with PBEsol, and then, with r²SCAN, the best at each charge that the defect held. A relaxation stops, often at its first step in the second functional, once it is predicted to gain under 4 meV more in the first or 8 meV in the second, and that gain is counted. One that runs out of steps may have up to 50 meV left. The size correction (after Kumagai and Oba) uses a static permittivity of 12 to 21 by axis.", "Where V has a partly filled d or f shell, its levels are less sure, since its structures and spins are r²SCAN's, and a hybrid too can misplace such a shell.", "Only the nearest neighbours are listed, so longer bonds may be left out.", "The remaining notes are on the crystal's structure and ground state.", "r²SCAN puts Cu's and Ag's filled d levels too high, so such a compound's gap is typically 0.6 to 1.1 eV too narrow, and can close."], "structure": {"cell": {"a": 3.735, "c": 5.997}, "sites": [["Cu", "1a", 0, 0, 0], ["Sc", "1b", "1/3", "2/3", 0.3989], ["S", "1a", 0, 0, 0.6232], ["S", "1c", "2/3", "1/3", 0.1401]], "relaxed_in": "r²SCAN", "starting_structure": "a measured one from the Crystallography Open Database"}, "values": {"host_band_gap_eV": 1.89, "stable_charges": [0, -1], "transition_levels": [{"charges": "0/-1", "above_valence_band_eV": 0.7, "below_conduction_band_eV": 1.19}]}, "ground_state": {"method": "r²SCAN", "program": "our DFT code", "energy_above_hull_meV_per_atom": 0, "magnetic_order": "none"}, "notes_on_the_results": {"notes": ["VASP then ran HSE06 on three of the defect's structures and on the perfect cell, with the atoms held. Those are the states that were stable in r²SCAN or might become so, and the hybrid hasn't tested any other charge. The valence-band top is the perfect cell's highest level, moved by r²SCAN's step from its k-point to the true top, and the gap of 1.9 eV is HSE06's by our DFT code.", "As the Fermi level rises through the gap, the defect's charge goes from 0 to −1. (0/−1) lies 0.70 eV above the valence-band top and 1.19 eV below the conduction-band bottom. No positive state was found to be stable in the gap.", "Counting from the valence-band top, the study from r²SCAN's energies, in the same gap, has (0/−1) at 0.87 eV.", "At a charge of 0, with two unpaired electrons and 93% of the atoms' spin on one V, it has 6 S at 2.43 to 2.65 Å, where Sc had 6 S at 2.54 to 2.66 Å. At a charge of −1, with three unpaired electrons and 95% of the atoms' spin on one V, it has 6 S at 2.50 to 2.66 Å, where Sc had 6 S at 2.54 to 2.66 Å."]}, "run_times": {"this_property": ["Our DFT code, r²SCAN single point (4 atoms, 144 k-points): 5 s on 4 vCPUs (AMD EPYC).", "Our DFT code, HSE06 single point with band energies (4 atoms, 243 k-points, bands at 2 k-points): 26 s on 16 vCPUs (AMD EPYC).", "Our DFT code, r²SCAN single point with band energies (4 atoms, 288 k-points, bands at 4 k-points): 6 s on 4 vCPUs (AMD EPYC).", "Our DFT code, r²SCAN DFPT Γ-point phonons, permittivity and Born charges with their ground state (4 atoms, 243 k-points, further k-points of its own for the field's response): 38 s on 4 vCPUs (AMD EPYC).", "pydefect, finite-size charge corrections, 37 runs: 2 to 3 s each on 4 vCPUs, summing to 87 s.", "Its runs, timed or not, include those on the perfect crystal, and the semilocal search for the defect's structures."]}}